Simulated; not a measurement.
{"formula": "C10H8CaF4O6", "space_group": "C2/c", "property": "relaxed structure and formation energy", "method": {"name": "r²SCAN+rVV10", "program": "dft", "known_error": "On molecular and organic crystals with hydrogen in our tests, none with a Hubbard U, it put 14 formation energies 0.1 eV per atom below their measured enthalpies, and made volumes 5% too small, on average. Its competing phases and elements may have used any of our builds. Put on one zero, their energies agreed within 0.13 meV per atom in nine of ten, but about one magnetic run in fifty ended in another state."}, "notes": ["The hull is built from a list of measured and predicted phases of these elements, in the same method. Most of those were relaxed by a learned potential and then loosely by DFT, which in a few left the potential's cell as it was.", "The formation energy leaves out zero-point energy, which matters with so much hydrogen.", "An organic compound can lie far above the hull and still keep, since its bonds change only over high barriers.", "The groups are judged by their atoms' distances, and leave out bonds to metals.", "A label such as H1 counts that element's sites, in the structure's order.", "The formation energy is relative to fcc Ca, H₂ molecules, graphite, O₂ molecules and F₂ molecules.", "Our list of phases has no other structure of this formula, so none was compared.", "The gap in r²SCAN+rVV10 is typically 20 to 30% too narrow, by our tests."], "caution": "Some of these results are doubtful; see the notes after them.", "structure": {"cell": {"a": 10.352, "b": 17.666, "c": 7.601, "beta": 100.83}, "sites": [["Ca", "4e", 0, 0.0305, 0.25], ["H", "8f", 0.1786, 0.1012, 0.5351], ["H", "8f", 0.1362, 0.4555, 0.5096], ["H", "8f", 0.126, 0.3596, 0.5783], ["H", "8f", 0.1792, 0.4317, 0.7402], ["C", "8f", 0.129, 0.2287, 1.0338], ["C", "8f", 0.1461, 0.0998, 0.8976], ["C", "8f", 0.179, 0.2999, 0.0833], ["C", "8f", 0.1993, 0.1772, 0.9499], ["C", "8f", 0.1818, 0.4123, 0.6048], ["O", "8f", 0.0922, 0.0638, 0.0066], ["O", "8f", 0.1564, 0.0743, 0.7469], ["O", "8f", 0.1841, 0.0992, 0.4078], ["F", "8f", 0.0094, 0.2114, 1.0626], ["F", "8f", 0.1056, 0.3474, 0.1592]], "relaxed_in": "r²SCAN+rVV10", "before_relaxation": {"source": "a measured one from the Crystallography Open Database", "space_group": "C2/c", "cell": {"a": 10.95, "b": 17.7, "c": 7.843, "beta": 102.33}, "sites": [["Ca", "4e", 0, 0.0322, 0.25], ["H", "8f", 0.1558, 0.1025, 0.5221], ["H", "8f", 0.1591, 0.4277, 0.4914], ["H", "8f", 0.1765, 0.345, 0.5642], ["H", "8f", 0.1945, 0.4136, 0.6933], ["C", "8f", 0.1274, 0.2376, 0.994], ["C", "8f", 0.141, 0.1, 0.9075], ["C", "8f", 0.1788, 0.3077, 0.0379], ["C", "8f", 0.1974, 0.1768, 0.9559], ["C", "8f", 0.2057, 0.3961, 0.5819], ["O", "8f", 0.0884, 0.0676, 0.0156], ["O", "8f", 0.1463, 0.074, 0.7628], ["O", "8f", 0.1683, 0.101, 0.4227], ["F", "8f", 0.0047, 0.2282, 0.9881], ["F", "8f", 0.1048, 0.3647, 0.0712]]}}, "values": {"formation_energy_eV_per_atom": -0.921, "energy_above_hull_meV_per_atom": 318, "cohesive_energy_eV_per_atom": 5.01, "band_gap_eV": 3.56, "gap_is_direct": true, "least_direct_gap_eV": 3.56, "density_g_per_cm3": 1.66, "volume_Å3_per_atom": 11.77, "magnetic_order": "none", "covalent_groups_of_non_metals_per_formula_unit": {"CH4O": 2, "C8F4O4": 1}, "dimensions_of_bonding": 3, "is_polar": false, "nearest_neighbours_Å": {"H–O": 0.98, "H–C": 1.09, "C–O": 1.25, "C–F": 1.33, "C–C": 1.38, "Ca–O": 2.31}, "neighbours": {"Ca": "8 O at 2.31 to 2.61 Å", "H1": "1 O at 0.98 Å, facing 1 O at 1.74 Å (O–H···O 162°)", "H2, H3 and H4": "1 C at 1.09 Å", "C1 and C3": "1 F at 1.33 Å and 2 C at 1.38 to 1.39 Å", "C2": "2 O at 1.25 and 1.26 Å (123° apart) and 1 C at 1.50 Å", "C4": "3 C (2 at 1.39 and 1 at 1.50 Å)", "C5": "3 H at 1.09 Å and 1 O at 1.42 Å", "O1": "1 C at 1.26 Å and 2 Ca at 2.31 and 2.61 Å", "O2": "1 C at 1.25 Å and 1 Ca at 2.46 Å", "O3": "1 H at 0.98 Å, 1 C at 1.42 Å and 1 Ca at 2.38 Å", "F1 and F2": "1 C at 1.33 Å"}, "shortest_distances_of_other_pairs_Å": {"Ca–C": 2.87, "Ca–Ca": 3.95}, "lowest_mixture_of_other_formulas": [{"formula": "(H3O)F", "space_group": "Pnma", "share_of_atoms": 0.345, "formation_energy_eV_per_atom": -1.363, "structure_is_from": "the Materials Project"}, {"formula": "C", "share_of_atoms": 0.293}, {"formula": "CO2", "space_group": "Pa-3", "share_of_atoms": 0.155, "formation_energy_eV_per_atom": -1.384, "structure_is_from": "the Materials Project"}, {"formula": "CaF2", "space_group": "Fm-3m", "share_of_atoms": 0.103, "formation_energy_eV_per_atom": -4.289, "structure_is_from": "the Materials Project"}, {"formula": "H2O", "space_group": "R-3", "share_of_atoms": 0.103, "formation_energy_eV_per_atom": -1.067, "structure_is_from": "the Materials Project"}], "energy_above_that_mixture_meV_per_atom": 318}, "measured": ["Measured at an unlisted temperature: a = 10.950 Å, b = 17.700 Å, c = 7.843 Å and β = 102.33° (Chen et al., CrystEngComm, 2014; COD 7216863). The relaxed volume is 8.1% smaller. In the measured cell, the relaxed fractional coordinates put the farthest atom 0.75 Å from its measured place."], "notes_on_the_results": {"notes": ["DFT reaches this structure both by itself and after a learned potential has taken the relaxation's first steps. No distortion of lower symmetry was looked for, except any that an order of spins or orbitals brings, so the crystal may be unstable against one.", "The crystal's relaxation moved far from the starting structure.", "Its volume ends 8% smaller than in the measured structure from which it began.", "Through its 8 O, Ca shares edges with 2 Ca. That count leaves out C and F.", "No moments survive from a start with parallel spins.", "The band gap is direct, at the zone-boundary point k = (0, 1, 0). Here k is in the reciprocal axes of the conventional cell."]}, "run_times": {"relaxation_and_ground_state": ["The learned potential PET-MAD, first guess at the structure, which DFT may not use (58 atoms): 68 s on 4 vCPUs (AMD EPYC).", "r²SCAN+rVV10 single point, 3 runs (58 atoms): from 18 s to 20 s (both of those: 16 k-points, spin-polarised) on 16 vCPUs (AMD EPYC), summing to 57 s.", "r²SCAN+rVV10 relaxation, 3 runs (58 atoms): from 11 s (16 k-points, 2 steps) to 50 s (12 k-points, 19 steps) on 16 vCPUs (AMD EPYC), summing to 1.8 min.", "r²SCAN+rVV10 single point with band energies, 2 runs (58 atoms, 16 k-points): 15 s (bands at 5 k-points) and 21 s (bands at 48 k-points) on 16 vCPUs (AMD EPYC).", "Together these used 58 vCPU-minutes."]}}